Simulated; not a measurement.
{"formula": "C18H14MnN8O4", "space_group": "P-1", "property": "relaxed structure and formation energy", "method": {"name": "r²SCAN+rVV10", "program": "dft", "known_error": "On molecular and organic crystals with hydrogen in our tests, none with a Hubbard U, it put 14 formation energies 0.1 eV per atom below their measured enthalpies, and made volumes 5% too small, on average. Its competing phases and elements may have used one too. Put on one zero, their energies agreed within 0.13 meV per atom in nine of ten, but about one magnetic run in fifty ended in another state."}, "notes": ["The hull is built from a list of measured and predicted phases of these elements, in the same method. Most of those were relaxed by a learned potential and then loosely by DFT, which in a few left the potential's cell as it was.", "In our tests the cohesive energies of 22 transition metals missed by 0.4 eV per atom on average, and a compound carries its elements' errors in proportion.", "The formation energy leaves out zero-point energy, which matters with so much hydrogen.", "An organic compound can lie far above the hull and still keep, since its bonds change only over high barriers.", "The groups are judged by their atoms' distances, and leave out bonds to metals.", "A label such as C1 counts that element's sites, in the structure's order.", "The formation energy is relative to antiferromagnetic δ-Mn (lower in r²SCAN+rVV10 than its usual form), graphite, O₂ molecules, N₂ molecules and H₂ molecules.", "Our list of phases has no other structure of this formula, so none was compared.", "Without a U, the gap in r²SCAN+rVV10 of a compound with moments on an open d shell can be several times too narrow.", "r²SCAN+rVV10 can choose the wrong magnetic order, or give one to a crystal that really has none."], "caution": "Some of these results are doubtful; see the notes after them.", "structure": {"cell": {"a": 8.066, "b": 8.013, "c": 9.123, "alpha": 85.81, "beta": 70.74, "gamma": 68.36}, "sites": [["Mn", "1a", 0, 0, 0], ["C", "2i", 0.0981, 0.4925, 0.6945], ["C", "2i", 0.1852, 0.5665, 0.0523], ["C", "2i", 0.2358, 0.3187, 0.2315], ["C", "2i", 0.2649, 0.5279, 0.5831], ["C", "2i", 0.2849, 0.3921, 0.0843], ["C", "2i", 0.2858, 0.0853, 0.4144], ["C", "2i", 0.36, 0.1656, 0.2791], ["C", "2i", 0.4433, 0.298, 0.9575], ["C", "2i", 0.4471, 0.9106, 0.8007], ["O", "2i", 0.055, 0.0254, 0.2135], ["O", "2i", 0.0699, 0.3894, 0.3402], ["N", "2i", 0.1076, 0.7086, 0.0169], ["N", "2i", 0.2215, 0.0205, 0.5255], ["N", "2i", 0.2863, 0.9756, 0.8656], ["N", "2i", 0.4297, 0.7717, 0.1521], ["H", "2i", 0.0408, 0.9879, 0.6914], ["H", "2i", 0.0805, 0.5235, 0.8141], ["H", "2i", 0.1091, 0.3542, 0.6809], ["H", "2i", 0.1766, 0.9369, 0.214], ["H", "2i", 0.2552, 0.6646, 0.6015], ["H", "2i", 0.2763, 0.5078, 0.4627], ["H", "2i", 0.3925, 0.4332, 0.6026]], "relaxed_in": "r²SCAN+rVV10", "before_relaxation": {"source": "a measured one from the Crystallography Open Database", "space_group": "P-1", "cell": {"a": 8.329, "b": 8.522, "c": 9.379, "alpha": 81.39, "beta": 69.14, "gamma": 64.59}, "sites": [["Mn", "1a", 0, 0, 0], ["C", "2i", 0.1024, 0.5005, 0.6993], ["C", "2i", 0.1854, 0.57, 0.0545], ["C", "2i", 0.2338, 0.3183, 0.228], ["C", "2i", 0.2618, 0.5227, 0.5756], ["C", "2i", 0.2805, 0.3931, 0.0828], ["C", "2i", 0.2827, 0.0825, 0.4115], ["C", "2i", 0.3555, 0.1642, 0.2765], ["C", "2i", 0.4328, 0.2974, 0.9564], ["C", "2i", 0.4493, 0.909, 0.8007], ["O", "2i", 0.0529, 0.0172, 0.2068], ["O", "2i", 0.0681, 0.392, 0.3356], ["N", "2i", 0.1112, 0.7131, 0.0274], ["N", "2i", 0.2202, 0.0179, 0.5196], ["N", "2i", 0.2907, 0.965, 0.8634], ["N", "2i", 0.4465, 0.7767, 0.1489], ["H", "2i", 0.021, 0.996, 0.7125], ["H", "2i", 0.0943, 0.535, 0.7964], ["H", "2i", 0.1205, 0.3796, 0.7061], ["H", "2i", 0.157, 0.952, 0.212], ["H", "2i", 0.2426, 0.6425, 0.5699], ["H", "2i", 0.2691, 0.4873, 0.4802], ["H", "2i", 0.3768, 0.4526, 0.5967]]}}, "values": {"formation_energy_eV_per_atom": -0.079, "energy_above_hull_meV_per_atom": 344, "cohesive_energy_eV_per_atom": 5.07, "band_gap_eV": 2.2, "gap_is_direct": false, "least_direct_gap_eV": 2.46, "density_g_per_cm3": 1.48, "volume_Å3_per_atom": 11.48, "magnetic_order": "ferromagnetic", "kind_of_order_is_decided_in_this_method": false, "net_moment_μB_per_formula_unit": 5.0, "covalent_groups_of_non_metals_per_formula_unit": {"C9H5N4O": 2, "H2O": 2}, "dimensions_of_bonding": 1, "is_polar": false, "nearest_neighbours_Å": {"O–H": 0.98, "C–H": 1.09, "C–N": 1.16, "C–O": 1.32, "C–C": 1.39, "Mn–N": 2.17}, "neighbours": {"Mn": "4 N (2 at 2.17 and 2 at 2.18 Å) and 2 O at 2.17 Å [MnN₄O₂ octahedron]", "C1": "2 H at 1.09 Å (110° apart), 1 O at 1.46 Å and 1 C at 1.50 Å (O–C–C 108°)", "C2, C6, C8 and C9": "1 N at 1.16 Å and 1 C at 1.39 to 1.41 Å (N–C–C 176 to 179°)", "C3": "1 O at 1.32 Å and 2 C at 1.41 and 1.42 Å", "C4": "3 H at 1.09 Å and 1 C at 1.50 Å", "C5 and C7": "3 C at 1.39 to 1.42 Å", "O1": "2 H at 0.98 Å (107° apart) and 1 Mn at 2.17 Å", "O2": "2 C at 1.32 and 1.46 Å (123° apart)", "N1 and N3": "1 C at 1.16 Å and 1 Mn at 2.17 to 2.18 Å (C–N–Mn 160 to 162°)", "N2 and N4": "1 C at 1.16 Å", "H1 and H4": "1 O at 0.98 Å, facing 1 N at 1.80 to 1.90 Å (O–H···N 163 to 176°)", "H2, H3, H5, H6 and H7": "1 C at 1.09 Å"}, "lowest_mixture_of_other_formulas": [{"formula": "NH4CH2O2N", "space_group": "Ibam", "share_of_atoms": 0.326, "formation_energy_eV_per_atom": -0.731, "structure_is_from": "the Materials Project"}, {"formula": "C", "share_of_atoms": 0.315}, {"formula": "C3H6N6", "space_group": "P2_1/c", "share_of_atoms": 0.278, "formation_energy_eV_per_atom": -0.23}, {"formula": "Mn3O4", "space_group": "I4_1/amd", "share_of_atoms": 0.052, "formation_energy_eV_per_atom": -2.125}, {"formula": "NH3", "space_group": "P2_13", "share_of_atoms": 0.03, "formation_energy_eV_per_atom": -0.365, "structure_is_from": "the Materials Project"}], "energy_above_that_mixture_meV_per_atom": 344}, "measured": ["Measured at 298 K: a = 8.329 Å, b = 8.522 Å, c = 9.379 Å, α = 81.39°, β = 69.14° and γ = 64.59° (Schlueter and Geiser, Acta Crystallographica C, 2003; COD 2013374). The relaxed volume is 8.1% smaller. In the measured cell, the relaxed fractional coordinates put every atom but H within 0.16 Å of its measured place, and every H within 0.44 Å. A measured place of H is often rough, above all where it was found with X-rays, which hardly see H and put it too near the atom that it is bonded to.", "Measured: volume 12.49 Å³/atom (298 K, diffraction)."], "notes_on_the_results": {"notes": ["DFT reaches this structure both by itself and after a learned potential has taken the relaxation's first steps. No distortion of lower symmetry was looked for, except any that an order of spins or orbitals brings, so the crystal may be unstable against one.", "Another state ties with parallel spins, which are shown by convention.", "Its volume ends 8% smaller than in the measured structure from which it began. The calculation leaves out thermal and zero-point expansion.", "The strongest bonds, judged by their lengths, form chains, and the shortest contact between those is N–H at 1.80 Å. Between atoms other than H it is O–N at 2.78 Å.", "The magnetic order is undecided, since the lowest states are too close to rank with confidence. The spins lie 8.0 Å or more apart and hardly couple, so they would be paramagnetic at all but the lowest temperatures.", "The gap depends on the order: in r²SCAN+rVV10 and on the same k-points, another state, with opposed spins and no net moment, has a gap that is 0.07 eV wider.", "The band gap runs from the top of the valence bands at the zone-boundary point k = (0.5, 0, 0.5) in the majority spin to the bottom of the conduction bands at the zone-boundary point k = (0.5, 0.5, 0.5) in the other. The least direct gap within one spin lies at the zone-boundary point k = (0.5, 0.5, 0.5). Here k is in the reciprocal axes of the conventional cell."]}, "run_times": {"relaxation_and_ground_state": ["The learned potential PET-OMat, first guess at the structure, which DFT may not use (45 atoms): 21 s on 4 vCPUs (Intel Xeon).", "r²SCAN+rVV10 single point, 21 runs (spin-polarised): from 8 s (45 atoms, 24 k-points, light settings) to 43 s (90 atoms, 48 k-points, light settings) on 16 vCPUs, summing to 6.8 min.", "r²SCAN+rVV10 relaxation, 9 runs (spin-polarised): from 12 s (45 atoms, 18 k-points, 2 steps) to 94 s (90 atoms, 12 k-points, 17 steps) on 16 vCPUs (AMD EPYC), summing to 5.9 min.", "r²SCAN+rVV10 single point with band energies, 2 runs (45 atoms, 100 k-points, spin-polarised): 61 s (bands at 45 k-points) and 71 s (bands at 108 k-points) on 16 vCPUs (AMD EPYC).", "Together these used 4.0 vCPU-hours."]}}